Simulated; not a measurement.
{"formula": "KCmS4", "space_group": "P4/nbm", "property": "electric field gradients and quadrupole couplings", "method": {"name": "r²SCAN", "program": "dft", "known_error": "In our tests on 74 crystals, none a known magnet or with a U, 83 quadrupole couplings lay typically 10% from the measured ones, but small ones can be far off, and in four salts with nearly degenerate d orbitals Fe's Mössbauer splittings were mostly 1.6 to 3 times too large."}, "notes": ["The gradients are for atoms at rest. Vzz is the tensor's principal value of largest size. A coupling is the size of eQVzz/h, for the isotope's tabulated quadrupole moment Q (Stone, IAEA, INDC(NDS)-0833, 2021).", "Spin–orbit coupling is left out, which can move the gradients at and beside Cm. In our tests it moved some heavy elements' by next to nothing, and Bi's in Bi₂Se₃ by over half.", "The gradients are those of the magnetic state, whose order, uneven filling of the orbitals or slight distortion can give a site a gradient or an asymmetry that the structure's symmetry forbids. Where it makes a site's atoms differ, the largest is given. An NQR line leaves out the hyperfine field of that order, which would split it.", "The remaining notes are on the crystal's structure and ground state.", "Nearly all the compounds of Cm from which the hull is built are copies of like elements' compounds, so a missing competing phase is likelier than usual.", "The gap in r²SCAN is typically 20 to 30% too narrow, by our tests.", "r²SCAN can choose the wrong magnetic order, or give one to a crystal that really has none."], "values": {"sites": {"K": {"Vzz_1e21_V_per_m2": -1.18, "asymmetry": 0.0, "Vzz_axis": "along c", "isotope": "39K", "quadrupole_coupling_size_MHz": 1.72, "highest_NQR_line_MHz": 0.86}, "Cm": {"Vzz_1e21_V_per_m2": null}, "S": {"Vzz_1e21_V_per_m2": 25.7, "asymmetry": 0.06, "isotope": "33S", "quadrupole_coupling_size_MHz": 43.1, "highest_NQR_line_MHz": 21.6}}}, "structure": {"origin_choice": 2, "cell": {"a": 6.005, "c": 7.973}, "sites": [["K", "2a", 0.25, 0.25, 0], ["Cm", "2b", 0.25, 0.25, 0.5], ["S", "8m", 0.1261, 0.8739, 0.2907]], "relaxed_in": "r²SCAN", "starting_structure": "a guess, made by putting other elements into another crystal's structure, with its cell estimated from like compounds, by learned potentials and a fit to DFT's volumes"}, "ground_state": {"method": "r²SCAN", "program": "dft", "energy_above_hull_meV_per_atom": 7, "magnetic_order": "antiferromagnetic"}, "notes_on_the_results": {"notes": ["In 10²¹ V/m², Vzz comes out as +6.39 (asymmetry 0.00) at Cm. That isn't given as a value, since the f shell may be partly filled, and this calculation can't be relied on for which of its orbitals are filled."]}, "run_times": {"this_property": ["r²SCAN single point with electric field gradients (12 atoms, 150 k-points, spin-polarised): 1.7 min on 4 vCPUs (Intel Xeon)."]}}